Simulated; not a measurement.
{"formula": "Y2Ir3PdGe4", "space_group": "P-4m2", "property": "plasma frequency and Fermi velocity", "method": {"name": "r²SCAN", "program": "The DFT code and BoltzTraP2 26.3.1", "known_error": "In our tests on 28 metals, its plasma frequencies missed the measured ones by 13% in the median and were mostly too high, most of all in the magnets Fe and FeSn, at 1.7 and 2.6 times the measured."}, "notes": ["BoltzTraP2 interpolated the bands from 288 irreducible k-points. The sums over the Fermi surface are at 300 K, without spin–orbit coupling. The plasma frequency is Drude's, unscreened. All electrons are taken to have one mean free path λ, which isn't calculated. Correlations that make electrons heavier are left out."], "values": {"plasma_frequency_eV": 3.95, "rms_fermi_velocity_1e5_m_per_s": 4.96, "resistivity_times_mean_free_path_1e-16_ohm_m2": 16.3, "lowest_plasma_frequency_eV": 2.08, "highest_plasma_frequency_eV": 4.61, "resistivity_times_mean_free_path_along_best_axis_1e-16_ohm_m2": 12.0, "resistivity_times_mean_free_path_along_worst_axis_1e-16_ohm_m2": 57.0}, "structure": {"cell": {"a": 4.199, "c": 10.14}, "sites": [["Y", "2g", 0, 0.5, 0.2582], ["Ir", "1a", 0, 0, 0], ["Ir", "2g", 0, 0.5, 0.6283], ["Pd", "1b", 0.5, 0.5, 0], ["Ge", "1c", 0.5, 0.5, 0.5], ["Ge", "1d", 0, 0, 0.5], ["Ge", "2g", 0, 0.5, 0.8645]], "relaxed_in": "r²SCAN", "starting_structure": "a calculated one from the Alexandria database"}, "ground_state": {"method": "r²SCAN", "program": "dft", "energy_above_hull_meV_per_atom": 28, "magnetic_order": "none"}, "notes_on_the_results": {"notes": ["The plasma frequency is 4.61 eV in the ab plane and 2.08 along c, with a root mean square of 3.95. On their own k-mesh, these sums have 0.43 states per eV and atom at the Fermi level.", "The resistivity times λ is 12.0 × 10⁻¹⁶ Ω m² in the ab plane and 57.0 along c, with a harmonic mean of 16.3."]}, "run_times": {"this_property": ["r²SCAN single point with band energies (10 atoms, 256 k-points, bands at 50 k-points): 34 s on 4 vCPUs (AMD EPYC).", "r²SCAN single point with band energies, 4 runs (10 atoms, 256 k-points): from 13 s (bands at 126 k-points) to 29 s (bands at 320 k-points) on 16 vCPUs (AMD EPYC), summing to 87 s.", "BoltzTraP2, band interpolation and Boltzmann transport, 3 runs (10 atoms, 7 bands): from 4 s (50 irreducible k-points) to 4 s (288 irreducible k-points) on 4 vCPUs (Intel Xeon), summing to 12 s.", "Together these used 26 vCPU-minutes."]}}